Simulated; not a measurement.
{"formula": "Cu8Zn2Al", "space_group": "C2/m", "property": "orbital make-up of the electronic states", "method": {"name": "r²SCAN, with Löwdin's projections of the states", "program": "our DFT code", "known_error": "In our tests on 61 crystals, our DFT code and VASP agreed within 0.05 eV on a centre and 1 point on a share nine times in ten, but another choice of orbitals often changes a share by 10 to 60% of itself, and typically moves a centre by 0.1 eV, or by 0.3 for an early metal's d and 0.7 for a metal's p."}, "notes": ["Our DFT code projects the states on free atoms' orbitals, made orthogonal by Löwdin's method, and our own script averages over energy, so counts and shares are approximate.", "A shell's centre is the mean energy of the middle 80% of its filled states, over all its element's atoms, and its marks are the means around their 10% and 90% points. Its count includes its share of the bonds, so a formally empty shell has one too.", "In our tests against measurement (in arXiv:1505.05245 and arXiv:2007.11150), r²SCAN put the d states of Zn and Cd 1.6 to 3.2 eV too high.", "Energies are from the Fermi level, and states are counted down to −12 eV, or −17 for Zn 3d and Al 3p. A shell may have gaps between its marks, so its centre is a mean and needn't be a level. Weight in a distant band can pull a mark far out, and the centre too.", "Densities of states are of both spins, and are converged to about 5%, except beside narrow peaks and in dips. Those at the Fermi level are averaged over about 0.1 eV, so beside a steep edge they take in its tail."], "caution": "Some of these results are doubtful; see the notes after them.", "structure": {"cell": {"a": 13.051, "b": 3.648, "c": 5.788, "beta": 106.26}, "sites": [["Cu", "4i", 0.0902, 0, 0.4526], ["Cu", "4i", 0.1809, 0, 0.9127], ["Cu", "4i", 0.3633, 0, 0.8171], ["Cu", "4i", 0.4556, 0, 0.2747], ["Zn", "4i", 0.276, 0, 0.3575], ["Al", "2a", 0, 0, 0]], "relaxed_in": "r²SCAN", "starting_structure": "a guess, made by putting other elements into a known structure and scaling its cell"}, "values": {"filled_shells": {"Cu 3d": {"electrons_per_atom": 9.8, "centre_eV": -3.32, "lower_mark_eV": -4.7, "upper_mark_eV": -2.2}, "Zn 3d": {"electrons_per_atom": 10.0, "centre_eV": -7.75, "lower_mark_eV": -8.1, "upper_mark_eV": -7.0}, "Al 3p": {"electrons_per_atom": 2.9, "centre_eV": -4.15, "lower_mark_eV": -7.6, "upper_mark_eV": -0.7}}, "states_at_the_fermi_level_per_eV_per_atom": 0.27, "mean_states_per_eV_per_atom_in_ranges_from_the_fermi_level": {"−1.5 to 0 eV": 0.33, "−0.3 to 0 eV": 0.28, "0 to 0.3 eV": 0.25, "0 to 1.5 eV": 0.24}, "shares_at_the_fermi_level_percent": {"Cu 3d": 23, "Al 3p": 15, "Zn 3d": 1, "the rest": 62}, "states_at_the_fermi_level_per_eV_per_atom_of_its_element": {"Cu 3d": 0.084, "Zn 3d": 0.008, "Al 3p": 0.44}}, "ground_state": {"method": "r²SCAN", "program": "our DFT code", "energy_above_hull_meV_per_atom": 7, "magnetic_order": "none"}, "notes_on_the_results": {"notes": ["Within 1.5 eV of the Fermi level the density of states, per eV and atom and averaged over about 0.1 eV, is highest (0.44) at the lower end of that range. Within 1.5 eV of the Fermi level it is lowest (0.20) at the upper end of that range.", "The rest of the states lies in shells that aren't named, such as most elements' outer s, or in no orbital, as between the atoms. At the Fermi level it is so large that the named shells are a poor description. Most metals' empty p shells aren't projected on, so their neighbours' counts and shares take in part of that weight."]}, "run_times": {"this_property": ["Our DFT code, r²SCAN single point with density of states (11 atoms, 700 k-points, 4,332-point k-mesh for the density of states): 83 s on 16 vCPUs (AMD EPYC)."]}}